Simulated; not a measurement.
{"material": "amorphous Ba₂In₂O₅ on 4H-SiC", "family": "amorphous insulators on GaN and silicon carbide", "design": {"channel": "4H-SiC", "host": "In", "guest": "Ba", "share": 0.5, "nitrogen": 0}, "what": "one periodic stack of amorphous Ba₂In₂O₅ and 4H-SiC(0001), with two interfaces", "formula": "Ba22In22C120H24O67Si120", "method": "Quenched from the melt with the learned potential PET-MAD, and partly relaxed in r²SCAN with the channel's inner planes held. The barriers use this stack's line-up, HSE06 edges for the channel, and dielectric-dependent PBE0 edges for the vibrating glass. The channel is two mirrored halves, whose backs are capped with hydrogen and face each other across a gap.", "check_against_measurements": {"summary": "Barriers for holes were compared with 18 photoemission values from three groups, mostly of simple oxides on GaN. A change of insulator within one group's values was 0.63 eV off, against 1.03 eV for predicting no change, but among the metal oxides alone it was hardly better than predicting no change. Barriers for electrons failed the same check (1.6 eV off, no better than no change), and oxynitrides, the interface's own dipole and the other properties are unchecked.", "properties": {"barrier for holes": {"bar": "missed, with an error in a change of 0.63 eV, where 0.5 was allowed and predicting no change gives 1.03", "least_change_taken_as_resolved": "0.65 eV"}}, "failed": {"barrier for electrons": "an error in a change of 1.63 eV, against a bar of 0.50 and 1.60 for predicting no change"}}, "caveats": ["The hybrid's gaps of these glasses can miss those of real films by about 2 eV either way. Silica's is 9.9 eV against a measured 8.9 (Afanas'ev and Stesmans, 2000), and MgO's barriers on GaN are 2.3 eV for holes and 0.1 for electrons, against a measured 1.2 and 2.8 (Supardan and colleagues, 2019)."], "caution": "Some of these results are doubtful; see the notes after them.", "quench_ps": 13.8, "barriers_ev": {"electrons": -1.817, "holes": 2.473}, "r2scan_gap_at_one_k_point_ev": 0.808, "largest_force_left_ev_angstrom": 0.076, "structure_from_learned_potential": {"lattice_angstrom": [[9.228, 5.328, 0.0], [-9.228, 5.328, 0.0], [0.0, 0.0, 50.335]], "sites_fractional": [["Si", 0.9971, 0.4964, 0.5454], ["Si", 0.1629, 0.8339, 0.5448], ["Si", 0.0017, 0.0037, 0.5451], ["Si", 0.1668, 0.3348, 0.5444], ["Si", 0.3253, 0.6693, 0.5464], ["Si", 0.337, 0.1724, 0.5442], ["Si", 0.4978, 0.5013, 0.5448], ["Si", 0.6646, 0.8326, 0.547], ["Si", 0.4985, 0.999, 0.5361], ["Si", 0.6656, 0.3364, 0.5453], ["Si", 0.8304, 0.668, 0.5451], ["Si", 0.8318, 0.163, 0.5458], ["C", 0.1609, 0.6661, 0.5322], ["C", 0.3316, 0.0009, 0.5317], ["C", 0.1689, 0.169, 0.5317], ["C", 0.3315, 0.5044, 0.5326], ["C", 0.4968, 0.8311, 0.5322], ["C", 0.5011, 0.3359, 0.5314], ["C", 0.6643, 0.6679, 0.5321], ["C", 0.8317, 0.9989, 0.5326], ["C", 0.6666, 0.1678, 0.5324], ["C", 0.833, 0.5002, 0.5325], ["C", 0.9986, 0.8353, 0.5322], ["C", 0.9969, 0.3309, 0.5323], ["Si", 0.1649, 0.6657, 0.4949], ["Si", 0.3319, 1.0, 0.4936], ["Si", 0.167, 0.1674, 0.4946], ["Si", 0.3329, 0.5009, 0.495], ["Si", 0.4995, 0.8313, 0.4941], ["Si", 0.5004, 0.3347, 0.4945], ["Si", 0.6666, 0.6671, 0.495], ["Si", 0.8334, 0.9995, 0.4952], ["Si", 0.6679, 0.168, 0.494], ["Si", 0.8333, 0.5005, 0.495], ["Si", 0.999, 0.8331, 0.4949], ["Si", 0.9996, 0.3328, 0.4949], ["C", 0.1667, 0.5, 0.482], ["C", 0.3333, 0.8333, 0.482], ["C", 0.1667, 1.0, 0.482], ["C", 0.3333, 0.3333, 0.482], ["C", 0.5, 0.6667, 0.482], ["C", 0.5, 0.1667, 0.482], ["C", 0.6667, 0.5, 0.482], ["C", 0.8333, 0.8333, 0.482], ["C", 0.6667, 1.0, 0.482], ["C", 0.8333, 0.3333, 0.482], ["C", 0.0, 0.6667, 0.482], ["C", 0.0, 0.1667, 0.482], ["Si", 0.1667, 0.5, 0.4444], ["Si", 0.3333, 0.8333, 0.4444], ["Si", 0.1667, 1.0, 0.4444], ["Si", 0.3333, 0.3333, 0.4444], ["Si", 0.5, 0.6667, 0.4444], ["Si", 0.5, 0.1667, 0.4444], ["Si", 0.6667, 0.5, 0.4444], ["Si", 0.8333, 0.8333, 0.4444], ["Si", 0.6667, 1.0, 0.4444], ["Si", 0.8333, 0.3333, 0.4444], ["Si", 0.0, 0.6667, 0.4444], ["Si", 0.0, 0.1667, 0.4444], ["C", 0.1667, 0.6667, 0.4319], ["C", 0.3333, 0.0, 0.4319], ["C", 0.1667, 0.1667, 0.4319], ["C", 0.3333, 0.5, 0.4319], ["C", 0.5, 0.8333, 0.4319], ["C", 0.5, 0.3333, 0.4319], ["C", 0.6667, 0.6667, 0.4319], ["C", 0.8333, 0.0, 0.4319], ["C", 0.6667, 0.1667, 0.4319], ["C", 0.8333, 0.5, 0.4319], ["C", 0.0, 0.8333, 0.4319], ["C", 0.0, 0.3333, 0.4319], ["Si", 0.1667, 0.6667, 0.3944], ["Si", 0.3333, 0.0, 0.3944], ["Si", 0.1667, 0.1667, 0.3944], ["Si", 0.3333, 0.5, 0.3944], ["Si", 0.5, 0.8333, 0.3944], ["Si", 0.5, 0.3333, 0.3944], ["Si", 0.6667, 0.6667, 0.3944], ["Si", 0.8333, 0.0, 0.3944], ["Si", 0.6667, 0.1667, 0.3944], ["Si", 0.8333, 0.5, 0.3944], ["Si", 0.0, 0.8333, 0.3944], ["Si", 0.0, 0.3333, 0.3944], ["C", 1.0, 0.5, 0.382], ["C", 0.1667, 0.8333, 0.382], ["C", 0.0, 0.0, 0.382], ["C", 0.1667, 0.3333, 0.382], ["C", 0.3333, 0.6667, 0.382], ["C", 0.3333, 0.1667, 0.382], ["C", 0.5, 0.5, 0.382], ["C", 0.6667, 0.8333, 0.382], ["C", 0.5, 1.0, 0.382], ["C", 0.6667, 0.3333, 0.382], ["C", 0.8333, 0.6667, 0.382], ["C", 0.8333, 0.1667, 0.382], ["Si", 1.0, 0.5, 0.3443], ["Si", 0.1667, 0.8333, 0.3443], ["Si", 0.0, 0.0, 0.3443], ["Si", 0.1667, 0.3333, 0.3443], ["Si", 0.3333, 0.6667, 0.3443], ["Si", 0.3333, 0.1667, 0.3443], ["Si", 0.5, 0.5, 0.3443], ["Si", 0.6667, 0.8333, 0.3443], ["Si", 0.5, 1.0, 0.3443], ["Si", 0.6667, 0.3333, 0.3443], ["Si", 0.8333, 0.6667, 0.3443], ["Si", 0.8333, 0.1667, 0.3443], ["C", 0.1667, 0.6667, 0.3318], ["C", 0.3333, 0.0, 0.3318], ["C", 0.1667, 0.1667, 0.3318], ["C", 0.3333, 0.5, 0.3318], ["C", 0.5, 0.8333, 0.3318], ["C", 0.5, 0.3333, 0.3318], ["C", 0.6667, 0.6667, 0.3318], ["C", 0.8333, 0.0, 0.3318], ["C", 0.6667, 0.1667, 0.3318], ["C", 0.8333, 0.5, 0.3318], ["C", 0.0, 0.8333, 0.3318], ["C", 0.0, 0.3333, 0.3318], ["H", 0.1667, 0.6667, 0.3106], ["H", 0.3333, 0.0, 0.3106], ["H", 0.1667, 0.1667, 0.3106], ["H", 0.3333, 0.5, 0.3106], ["H", 0.5, 0.8333, 0.3106], ["H", 0.5, 0.3333, 0.3106], ["H", 0.6667, 0.6667, 0.3106], ["H", 0.8333, 0.0, 0.3106], ["H", 0.6667, 0.1667, 0.3106], ["H", 0.8333, 0.5, 0.3106], ["H", 0.0, 0.8333, 0.3106], ["H", 0.0, 0.3333, 0.3106], ["Si", 0.9989, 0.5003, 0.011], ["Si", 0.1615, 0.8363, 0.9987], ["Si", 0.9977, 0.0022, 0.9977], ["Si", 0.173, 0.3435, 0.9988], ["Si", 0.3338, 0.6717, 0.9996], ["Si", 0.3306, 0.1681, 0.9984], ["Si", 0.5003, 0.503, 0.9999], ["Si", 0.6644, 0.8359, 0.9986], ["Si", 0.4922, 0.0025, 0.9989], ["Si", 0.6699, 0.3327, 0.9981], ["Si", 0.8334, 0.6674, 0.0], ["Si", 0.8332, 0.1678, 0.9977], ["C", 0.1657, 0.6707, 0.0126], ["C", 0.3272, 0.0006, 0.0123], ["C", 0.1658, 0.1716, 0.0112], ["C", 0.3348, 0.5059, 0.0129], ["C", 0.4979, 0.8374, 0.0121], ["C", 0.5013, 0.3338, 0.0113], ["C", 0.6672, 0.6693, 0.0123], ["C", 0.8326, 0.0025, 0.0116], ["C", 0.6657, 0.166, 0.0115], ["C", 0.8313, 0.4998, 0.0137], ["C", 0.9984, 0.8359, 0.0122], ["C", 0.0008, 0.3334, 0.0125], ["Si", 0.1682, 0.6693, 0.0509], ["Si", 0.3321, 0.0006, 0.0495], ["Si", 0.1668, 0.1675, 0.049], ["Si", 0.3343, 0.5009, 0.0498], ["Si", 0.5005, 0.8343, 0.0494], ["Si", 0.4999, 0.3326, 0.0491], ["Si", 0.6669, 0.6678, 0.0496], ["Si", 0.8328, 0.0, 0.0491], ["Si", 0.6659, 0.1656, 0.0491], ["Si", 0.8311, 0.4997, 0.0512], ["Si", 0.9999, 0.835, 0.0495], ["Si", 0.9999, 0.3311, 0.0507], ["C", 0.1667, 0.5, 0.0624], ["C", 0.3333, 0.8333, 0.0624], ["C", 0.1667, 1.0, 0.0624], ["C", 0.3333, 0.3333, 0.0624], ["C", 0.5, 0.6667, 0.0624], ["C", 0.5, 0.1667, 0.0624], ["C", 0.6667, 0.5, 0.0624], ["C", 0.8333, 0.8333, 0.0624], ["C", 0.6667, 1.0, 0.0624], ["C", 0.8333, 0.3333, 0.0624], ["C", 0.0, 0.6667, 0.0624], ["C", 0.0, 0.1667, 0.0624], ["Si", 0.1667, 0.5, 0.1], ["Si", 0.3333, 0.8333, 0.1], ["Si", 0.1667, 1.0, 0.1], ["Si", 0.3333, 0.3333, 0.1], ["Si", 0.5, 0.6667, 0.1], ["Si", 0.5, 0.1667, 0.1], ["Si", 0.6667, 0.5, 0.1], ["Si", 0.8333, 0.8333, 0.1], ["Si", 0.6667, 1.0, 0.1], ["Si", 0.8333, 0.3333, 0.1], ["Si", 0.0, 0.6667, 0.1], ["Si", 0.0, 0.1667, 0.1], ["C", 0.1667, 0.6667, 0.1126], ["C", 0.3333, 0.0, 0.1126], ["C", 0.1667, 0.1667, 0.1126], ["C", 0.3333, 0.5, 0.1126], ["C", 0.5, 0.8333, 0.1126], ["C", 0.5, 0.3333, 0.1126], ["C", 0.6667, 0.6667, 0.1126], ["C", 0.8333, 0.0, 0.1126], ["C", 0.6667, 0.1667, 0.1126], ["C", 0.8333, 0.5, 0.1126], ["C", 0.0, 0.8333, 0.1126], ["C", 0.0, 0.3333, 0.1126], ["Si", 0.1667, 0.6667, 0.1501], ["Si", 0.3333, 0.0, 0.1501], ["Si", 0.1667, 0.1667, 0.1501], ["Si", 0.3333, 0.5, 0.1501], ["Si", 0.5, 0.8333, 0.1501], ["Si", 0.5, 0.3333, 0.1501], ["Si", 0.6667, 0.6667, 0.1501], ["Si", 0.8333, 0.0, 0.1501], ["Si", 0.6667, 0.1667, 0.1501], ["Si", 0.8333, 0.5, 0.1501], ["Si", 0.0, 0.8333, 0.1501], ["Si", 0.0, 0.3333, 0.1501], ["C", 1.0, 0.5, 0.1625], ["C", 0.1667, 0.8333, 0.1625], ["C", 0.0, 0.0, 0.1625], ["C", 0.1667, 0.3333, 0.1625], ["C", 0.3333, 0.6667, 0.1625], ["C", 0.3333, 0.1667, 0.1625], ["C", 0.5, 0.5, 0.1625], ["C", 0.6667, 0.8333, 0.1625], ["C", 0.5, 1.0, 0.1625], ["C", 0.6667, 0.3333, 0.1625], ["C", 0.8333, 0.6667, 0.1625], ["C", 0.8333, 0.1667, 0.1625], ["Si", 1.0, 0.5, 0.2001], ["Si", 0.1667, 0.8333, 0.2001], ["Si", 0.0, 0.0, 0.2001], ["Si", 0.1667, 0.3333, 0.2001], ["Si", 0.3333, 0.6667, 0.2001], ["Si", 0.3333, 0.1667, 0.2001], ["Si", 0.5, 0.5, 0.2001], ["Si", 0.6667, 0.8333, 0.2001], ["Si", 0.5, 1.0, 0.2001], ["Si", 0.6667, 0.3333, 0.2001], ["Si", 0.8333, 0.6667, 0.2001], ["Si", 0.8333, 0.1667, 0.2001], ["C", 0.1667, 0.6667, 0.2126], ["C", 0.3333, 0.0, 0.2126], ["C", 0.1667, 0.1667, 0.2126], ["C", 0.3333, 0.5, 0.2126], ["C", 0.5, 0.8333, 0.2126], ["C", 0.5, 0.3333, 0.2126], ["C", 0.6667, 0.6667, 0.2126], ["C", 0.8333, 0.0, 0.2126], ["C", 0.6667, 0.1667, 0.2126], ["C", 0.8333, 0.5, 0.2126], ["C", 0.0, 0.8333, 0.2126], ["C", 0.0, 0.3333, 0.2126], ["H", 0.1667, 0.6667, 0.2339], ["H", 0.3333, 0.0, 0.2339], ["H", 0.1667, 0.1667, 0.2339], ["H", 0.3333, 0.5, 0.2339], ["H", 0.5, 0.8333, 0.2339], ["H", 0.5, 0.3333, 0.2339], ["H", 0.6667, 0.6667, 0.2339], ["H", 0.8333, 0.0, 0.2339], ["H", 0.6667, 0.1667, 0.2339], ["H", 0.8333, 0.5, 0.2339], ["H", 0.0, 0.8333, 0.2339], ["H", 0.0, 0.3333, 0.2339], ["In", 0.1343, 0.914, 0.7536], ["Ba", 0.6875, 0.2008, 0.7833], ["O", 0.4922, 0.5032, 0.968], ["O", 0.9088, 0.6151, 0.6233], ["In", 0.1941, 0.0973, 0.8699], ["In", 0.8003, 0.288, 0.8722], ["O", 0.1352, 0.2718, 0.6267], ["O", 0.1531, 0.8217, 0.9662], ["In", 0.6558, 0.4956, 0.6006], ["In", 0.352, 0.7851, 0.6754], ["O", 0.3911, 0.9455, 0.9081], ["O", 0.3447, 0.0265, 0.7409], ["In", 0.1073, 0.6797, 0.6015], ["O", 0.4592, 0.0014, 0.6585], ["Ba", 0.5321, 0.3298, 0.8364], ["O", 0.1606, 0.7251, 0.8239], ["O", 0.174, 0.4783, 0.7909], ["Ba", 0.4011, 0.5466, 0.876], ["Ba", 0.0537, 0.1969, 0.9309], ["O", 0.8831, 0.2796, 0.6389], ["O", 0.4967, 0.88, 0.7102], ["O", 0.1843, 0.6808, 0.6397], ["O", 0.5038, 0.3291, 0.7857], ["Ba", 0.8368, 0.859, 0.6137], ["O", 0.9345, 0.6483, 0.9092], ["O", 0.183, 0.8367, 0.6863], ["In", 0.7737, 0.5561, 0.8819], ["O", 0.6887, 0.7185, 0.7933], ["O", 0.3132, 0.6865, 0.578], ["O", 0.8522, 0.1841, 0.9659], ["O", 0.6255, 0.6208, 0.6291], ["Ba", 0.6837, 0.1254, 0.6906], ["O", 0.3775, 0.6075, 0.6709], ["Ba", 0.8165, 0.7862, 0.9351], ["O", 0.2135, 0.0146, 0.6268], ["O", 0.6975, 0.3449, 0.9667], ["In", 0.2438, 0.499, 0.75], ["O", 0.1345, 0.968, 0.793], ["O", 0.1741, 0.8508, 0.5768], ["O", 0.4912, 0.4911, 0.5767], ["Ba", 0.7539, 0.9455, 0.8556], ["O", 0.0829, 0.4431, 0.7226], ["Ba", 0.4391, 0.6981, 0.8081], ["O", 0.9981, 0.9764, 0.8519], ["In", 0.0639, 0.5886, 0.7919], ["O", 0.4716, 0.0081, 0.9669], ["In", 0.477, 0.0016, 0.8702], ["In", 0.3865, 0.8568, 0.7459], ["Ba", 0.5257, 0.345, 0.9339], ["O", 0.9031, 0.0971, 0.7051], ["O", 0.179, 0.3706, 0.9669], ["O", 0.3481, 0.1692, 0.5762], ["In", 0.2866, 0.9879, 0.9407], ["O", 0.841, 0.6475, 0.9687], ["O", 0.4544, 0.9342, 0.7882], ["Ba", 0.9962, 0.5357, 0.949], ["O", 0.2905, 0.297, 0.8512], ["O", 0.6399, 0.3306, 0.8878], ["Ba", 0.1248, 0.3637, 0.6733], ["O", 0.8257, 0.6666, 0.5771], ["O", 0.8485, 0.5206, 0.786], ["O", 0.6472, 0.5495, 0.7339], ["O", 0.0023, 0.4869, 0.5785], ["O", 0.9, 0.4947, 0.8564], ["Ba", 0.4074, 0.2791, 0.7333], ["Ba", 0.6273, 0.6136, 0.6777], ["O", 0.6748, 0.6263, 0.856], ["In", 0.9874, 0.3006, 0.6021], ["O", 0.3311, 0.0362, 0.8478], ["O", 0.9028, 0.8316, 0.6678], ["O", 0.3244, 0.1636, 0.9658], ["In", 0.6582, 0.5337, 0.7745], ["O", 0.0114, 0.0162, 0.5772], ["Ba", 0.7188, 0.8514, 0.7473], ["O", 0.8267, 0.138, 0.8925], ["Ba", 0.6418, 0.0116, 0.9352], ["O", 0.6638, 0.3308, 0.5772], ["Ba", 0.9053, 0.5495, 0.727], ["O", 0.1558, 0.7253, 0.7579], ["O", 0.3168, 0.677, 0.9677], ["Ba", 0.496, 0.0807, 0.6061], ["O", 0.6515, 0.1376, 0.8445], ["In", 0.2927, 0.9362, 0.8105], ["O", 0.9948, 0.9975, 0.9657], ["O", 0.9586, 0.8607, 0.7313], ["Ba", 0.1212, 0.2067, 0.8013], ["Ba", 0.1554, 0.6863, 0.88], ["O", 0.1661, 0.331, 0.5767], ["O", 0.6516, 0.8331, 0.5783], ["Ba", 0.3774, 0.5703, 0.6145], ["In", 0.3656, 0.5571, 0.9429], ["O", 0.7667, 0.2578, 0.7354], ["O", 0.5364, 0.5908, 0.9164], ["O", 0.5859, 0.3246, 0.631], ["O", 0.207, 0.5196, 0.9127], ["In", 0.7951, 0.4085, 0.6422], ["O", 0.1834, 0.279, 0.7501], ["O", 0.211, 0.0859, 0.9107], ["O", 0.6581, 0.8358, 0.9667], ["O", 0.8725, 0.108, 0.7746], ["In", 0.9537, 0.2288, 0.7396], ["In", 0.0112, 0.9848, 0.6966], ["In", 0.0134, 0.7127, 0.66], ["O", 0.8497, 0.5153, 0.6782], ["O", 0.4298, 0.6879, 0.7563], ["O", 0.2223, 0.1539, 0.6886], ["In", 0.1899, 0.1552, 0.6013], ["Ba", 0.9048, 0.7475, 0.8231], ["O", 0.8209, 0.1609, 0.5779], ["In", 0.2898, 0.0421, 0.6644], ["O", 0.4609, 0.8065, 0.8586]]}, "structure_after_r2scan": {"lattice_angstrom": [[9.228, 5.328, 0.0], [-9.228, 5.328, 0.0], [0.0, 0.0, 50.335]], "sites_fractional": [["Si", 0.9989, 0.4929, 0.5455], ["Si", 0.1639, 0.8319, 0.5448], ["Si", 0.0033, 0.0026, 0.5451], ["Si", 0.17, 0.3332, 0.5444], ["Si", 0.3281, 0.6677, 0.5461], ["Si", 0.3398, 0.1696, 0.5439], ["Si", 0.5006, 0.4989, 0.5447], ["Si", 0.667, 0.8309, 0.5471], ["Si", 0.4991, 0.9969, 0.536], ["Si", 0.6673, 0.3341, 0.5447], ["Si", 0.8324, 0.6658, 0.545], ["Si", 0.8318, 0.1607, 0.5454], ["C", 0.1626, 0.6641, 0.5325], ["C", 0.3321, 0.9983, 0.5314], ["C", 0.1708, 0.1671, 0.532], ["C", 0.3342, 0.503, 0.5328], ["C", 0.4992, 0.8299, 0.5325], ["C", 0.5027, 0.3341, 0.5313], ["C", 0.6664, 0.6662, 0.5323], ["C", 0.8331, 0.9972, 0.5328], ["C", 0.6671, 0.1658, 0.5321], ["C", 0.8351, 0.4986, 0.5326], ["C", 0.9996, 0.834, 0.5324], ["C", 0.9989, 0.3284, 0.5324], ["Si", 0.1649, 0.6652, 0.4949], ["Si", 0.3321, 0.9995, 0.4935], ["Si", 0.1674, 0.1671, 0.4946], ["Si", 0.3333, 0.5007, 0.495], ["Si", 0.4999, 0.8314, 0.494], ["Si", 0.5006, 0.3343, 0.4944], ["Si", 0.667, 0.667, 0.495], ["Si", 0.8337, 0.999, 0.4952], ["Si", 0.6676, 0.1674, 0.4937], ["Si", 0.8338, 0.5003, 0.495], ["Si", 0.9991, 0.8329, 0.4949], ["Si", 0.0, 0.3323, 0.4949], ["C", 0.1667, 0.5, 0.482], ["C", 0.3333, 0.8333, 0.482], ["C", 0.1667, 1.0, 0.482], ["C", 0.3333, 0.3333, 0.482], ["C", 0.5, 0.6667, 0.482], ["C", 0.5, 0.1667, 0.482], ["C", 0.6667, 0.5, 0.482], ["C", 0.8333, 0.8333, 0.482], ["C", 0.6667, 1.0, 0.482], ["C", 0.8333, 0.3333, 0.482], ["C", 0.0, 0.6667, 0.482], ["C", 0.0, 0.1667, 0.482], ["Si", 0.1667, 0.5, 0.4444], ["Si", 0.3333, 0.8333, 0.4444], ["Si", 0.1667, 1.0, 0.4444], ["Si", 0.3333, 0.3333, 0.4444], ["Si", 0.5, 0.6667, 0.4444], ["Si", 0.5, 0.1667, 0.4444], ["Si", 0.6667, 0.5, 0.4444], ["Si", 0.8333, 0.8333, 0.4444], ["Si", 0.6667, 1.0, 0.4444], ["Si", 0.8333, 0.3333, 0.4444], ["Si", 0.0, 0.6667, 0.4444], ["Si", 0.0, 0.1667, 0.4444], ["C", 0.1667, 0.6667, 0.4319], ["C", 0.3333, 0.0, 0.4319], ["C", 0.1667, 0.1667, 0.4319], ["C", 0.3333, 0.5, 0.4319], ["C", 0.5, 0.8333, 0.4319], ["C", 0.5, 0.3333, 0.4319], ["C", 0.6667, 0.6667, 0.4319], ["C", 0.8333, 0.0, 0.4319], ["C", 0.6667, 0.1667, 0.4319], ["C", 0.8333, 0.5, 0.4319], ["C", 0.0, 0.8333, 0.4319], ["C", 0.0, 0.3333, 0.4319], ["Si", 0.1667, 0.6667, 0.3944], ["Si", 0.3333, 0.0, 0.3944], ["Si", 0.1667, 0.1667, 0.3944], ["Si", 0.3333, 0.5, 0.3944], ["Si", 0.5, 0.8333, 0.3944], ["Si", 0.5, 0.3333, 0.3944], ["Si", 0.6667, 0.6667, 0.3944], ["Si", 0.8333, 0.0, 0.3944], ["Si", 0.6667, 0.1667, 0.3944], ["Si", 0.8333, 0.5, 0.3944], ["Si", 0.0, 0.8333, 0.3944], ["Si", 0.0, 0.3333, 0.3944], ["C", 1.0, 0.5, 0.382], ["C", 0.1667, 0.8333, 0.382], ["C", 0.0, 0.0, 0.382], ["C", 0.1667, 0.3333, 0.382], ["C", 0.3333, 0.6667, 0.382], ["C", 0.3333, 0.1667, 0.382], ["C", 0.5, 0.5, 0.382], ["C", 0.6667, 0.8333, 0.382], ["C", 0.5, 1.0, 0.382], ["C", 0.6667, 0.3333, 0.382], ["C", 0.8333, 0.6667, 0.382], ["C", 0.8333, 0.1667, 0.382], ["Si", 1.0, 0.5, 0.3443], ["Si", 0.1667, 0.8333, 0.3443], ["Si", 0.0, 0.0, 0.3443], ["Si", 0.1667, 0.3333, 0.3443], ["Si", 0.3333, 0.6667, 0.3443], ["Si", 0.3333, 0.1667, 0.3443], ["Si", 0.5, 0.5, 0.3443], ["Si", 0.6667, 0.8333, 0.3443], ["Si", 0.5, 1.0, 0.3443], ["Si", 0.6667, 0.3333, 0.3443], ["Si", 0.8333, 0.6667, 0.3443], ["Si", 0.8333, 0.1667, 0.3443], ["C", 0.1667, 0.6667, 0.3318], ["C", 0.3333, 0.0, 0.3318], ["C", 0.1667, 0.1667, 0.3318], ["C", 0.3333, 0.5, 0.3318], ["C", 0.5, 0.8333, 0.3318], ["C", 0.5, 0.3333, 0.3318], ["C", 0.6667, 0.6667, 0.3318], ["C", 0.8333, 0.0, 0.3318], ["C", 0.6667, 0.1667, 0.3318], ["C", 0.8333, 0.5, 0.3318], ["C", 0.0, 0.8333, 0.3318], ["C", 0.0, 0.3333, 0.3318], ["H", 0.1667, 0.6667, 0.3106], ["H", 0.3333, 0.0, 0.3106], ["H", 0.1667, 0.1667, 0.3106], ["H", 0.3333, 0.5, 0.3106], ["H", 0.5, 0.8333, 0.3106], ["H", 0.5, 0.3333, 0.3106], ["H", 0.6667, 0.6667, 0.3106], ["H", 0.8333, 0.0, 0.3106], ["H", 0.6667, 0.1667, 0.3106], ["H", 0.8333, 0.5, 0.3106], ["H", 0.0, 0.8333, 0.3106], ["H", 0.0, 0.3333, 0.3106], ["Si", 0.9996, 0.4993, 0.011], ["Si", 0.1617, 0.834, 0.9989], ["Si", 0.9975, 0.9997, 0.9983], ["Si", 0.173, 0.3428, 0.9992], ["Si", 0.3345, 0.6701, 0.9997], ["Si", 0.3305, 0.1661, 0.9981], ["Si", 0.5007, 0.5009, 0.0002], ["Si", 0.6655, 0.8334, 0.9987], ["Si", 0.4939, 0.0012, 0.9991], ["Si", 0.6712, 0.331, 0.9988], ["Si", 0.8339, 0.6652, 0.0003], ["Si", 0.8353, 0.1671, 0.9983], ["C", 0.1667, 0.6693, 0.0126], ["C", 0.3283, 0.9995, 0.012], ["C", 0.1662, 0.1701, 0.0109], ["C", 0.336, 0.5048, 0.0129], ["C", 0.4992, 0.8361, 0.0118], ["C", 0.5014, 0.3318, 0.0111], ["C", 0.6677, 0.6673, 0.0122], ["C", 0.8327, 0.0005, 0.0117], ["C", 0.6665, 0.1643, 0.0117], ["C", 0.8319, 0.4985, 0.0139], ["C", 0.9987, 0.8341, 0.0122], ["C", 0.0014, 0.3328, 0.0128], ["Si", 0.168, 0.6687, 0.051], ["Si", 0.332, 0.0003, 0.0495], ["Si", 0.1669, 0.1673, 0.049], ["Si", 0.3346, 0.5009, 0.0499], ["Si", 0.5006, 0.834, 0.0494], ["Si", 0.4998, 0.3321, 0.0491], ["Si", 0.667, 0.6675, 0.0496], ["Si", 0.8326, 0.9995, 0.0492], ["Si", 0.6659, 0.1651, 0.0493], ["Si", 0.8314, 0.4994, 0.0513], ["Si", 0.9999, 0.8345, 0.0496], ["Si", 1.0, 0.3313, 0.0509], ["C", 0.1667, 0.5, 0.0624], ["C", 0.3333, 0.8333, 0.0624], ["C", 0.1667, 1.0, 0.0624], ["C", 0.3333, 0.3333, 0.0624], ["C", 0.5, 0.6667, 0.0624], ["C", 0.5, 0.1667, 0.0624], ["C", 0.6667, 0.5, 0.0624], ["C", 0.8333, 0.8333, 0.0624], ["C", 0.6667, 1.0, 0.0624], ["C", 0.8333, 0.3333, 0.0624], ["C", 0.0, 0.6667, 0.0624], ["C", 0.0, 0.1667, 0.0624], ["Si", 0.1667, 0.5, 0.1], ["Si", 0.3333, 0.8333, 0.1], ["Si", 0.1667, 1.0, 0.1], ["Si", 0.3333, 0.3333, 0.1], ["Si", 0.5, 0.6667, 0.1], ["Si", 0.5, 0.1667, 0.1], ["Si", 0.6667, 0.5, 0.1], ["Si", 0.8333, 0.8333, 0.1], ["Si", 0.6667, 1.0, 0.1], ["Si", 0.8333, 0.3333, 0.1], ["Si", 0.0, 0.6667, 0.1], ["Si", 0.0, 0.1667, 0.1], ["C", 0.1667, 0.6667, 0.1126], ["C", 0.3333, 0.0, 0.1126], ["C", 0.1667, 0.1667, 0.1126], ["C", 0.3333, 0.5, 0.1126], ["C", 0.5, 0.8333, 0.1126], ["C", 0.5, 0.3333, 0.1126], ["C", 0.6667, 0.6667, 0.1126], ["C", 0.8333, 0.0, 0.1126], ["C", 0.6667, 0.1667, 0.1126], ["C", 0.8333, 0.5, 0.1126], ["C", 0.0, 0.8333, 0.1126], ["C", 0.0, 0.3333, 0.1126], ["Si", 0.1667, 0.6667, 0.1501], ["Si", 0.3333, 0.0, 0.1501], ["Si", 0.1667, 0.1667, 0.1501], ["Si", 0.3333, 0.5, 0.1501], ["Si", 0.5, 0.8333, 0.1501], ["Si", 0.5, 0.3333, 0.1501], ["Si", 0.6667, 0.6667, 0.1501], ["Si", 0.8333, 0.0, 0.1501], ["Si", 0.6667, 0.1667, 0.1501], ["Si", 0.8333, 0.5, 0.1501], ["Si", 0.0, 0.8333, 0.1501], ["Si", 0.0, 0.3333, 0.1501], ["C", 1.0, 0.5, 0.1625], ["C", 0.1667, 0.8333, 0.1625], ["C", 0.0, 0.0, 0.1625], ["C", 0.1667, 0.3333, 0.1625], ["C", 0.3333, 0.6667, 0.1625], ["C", 0.3333, 0.1667, 0.1625], ["C", 0.5, 0.5, 0.1625], ["C", 0.6667, 0.8333, 0.1625], ["C", 0.5, 1.0, 0.1625], ["C", 0.6667, 0.3333, 0.1625], ["C", 0.8333, 0.6667, 0.1625], ["C", 0.8333, 0.1667, 0.1625], ["Si", 1.0, 0.5, 0.2001], ["Si", 0.1667, 0.8333, 0.2001], ["Si", 0.0, 0.0, 0.2001], ["Si", 0.1667, 0.3333, 0.2001], ["Si", 0.3333, 0.6667, 0.2001], ["Si", 0.3333, 0.1667, 0.2001], ["Si", 0.5, 0.5, 0.2001], ["Si", 0.6667, 0.8333, 0.2001], ["Si", 0.5, 1.0, 0.2001], ["Si", 0.6667, 0.3333, 0.2001], ["Si", 0.8333, 0.6667, 0.2001], ["Si", 0.8333, 0.1667, 0.2001], ["C", 0.1667, 0.6667, 0.2126], ["C", 0.3333, 0.0, 0.2126], ["C", 0.1667, 0.1667, 0.2126], ["C", 0.3333, 0.5, 0.2126], ["C", 0.5, 0.8333, 0.2126], ["C", 0.5, 0.3333, 0.2126], ["C", 0.6667, 0.6667, 0.2126], ["C", 0.8333, 0.0, 0.2126], ["C", 0.6667, 0.1667, 0.2126], ["C", 0.8333, 0.5, 0.2126], ["C", 0.0, 0.8333, 0.2126], ["C", 0.0, 0.3333, 0.2126], ["H", 0.1667, 0.6667, 0.2339], ["H", 0.3333, 0.0, 0.2339], ["H", 0.1667, 0.1667, 0.2339], ["H", 0.3333, 0.5, 0.2339], ["H", 0.5, 0.8333, 0.2339], ["H", 0.5, 0.3333, 0.2339], ["H", 0.6667, 0.6667, 0.2339], ["H", 0.8333, 0.0, 0.2339], ["H", 0.6667, 0.1667, 0.2339], ["H", 0.8333, 0.5, 0.2339], ["H", 0.0, 0.8333, 0.2339], ["H", 0.0, 0.3333, 0.2339], ["In", 0.1555, 0.8817, 0.7537], ["Ba", 0.7018, 0.1622, 0.7818], ["O", 0.493, 0.4976, 0.9681], ["O", 0.9257, 0.6019, 0.6229], ["In", 0.2056, 0.0719, 0.8693], ["In", 0.8147, 0.2601, 0.875], ["O", 0.1429, 0.249, 0.6265], ["O", 0.1525, 0.8168, 0.9662], ["In", 0.6645, 0.4875, 0.5998], ["In", 0.373, 0.7608, 0.6752], ["O", 0.3962, 0.9237, 0.9084], ["O", 0.3682, 0.9941, 0.7427], ["In", 0.1268, 0.6733, 0.6], ["O", 0.4847, 0.9756, 0.6579], ["Ba", 0.5514, 0.2993, 0.8373], ["O", 0.1691, 0.6917, 0.8243], ["O", 0.1944, 0.4443, 0.7917], ["Ba", 0.4127, 0.5201, 0.8765], ["Ba", 0.0746, 0.1921, 0.9328], ["O", 0.8909, 0.252, 0.6378], ["O", 0.5174, 0.8517, 0.7106], ["O", 0.2048, 0.6645, 0.6386], ["O", 0.5295, 0.2932, 0.7866], ["Ba", 0.8451, 0.8471, 0.6131], ["O", 0.9496, 0.6425, 0.9094], ["O", 0.2062, 0.8148, 0.6859], ["In", 0.7897, 0.5318, 0.883], ["O", 0.7087, 0.6791, 0.7922], ["O", 0.3186, 0.6835, 0.5782], ["O", 0.8584, 0.185, 0.9665], ["O", 0.6335, 0.6108, 0.6284], ["Ba", 0.7109, 0.0978, 0.6889], ["O", 0.3919, 0.5797, 0.6714], ["Ba", 0.8287, 0.784, 0.9354], ["O", 0.2383, 0.0013, 0.6267], ["O", 0.7015, 0.3407, 0.9672], ["In", 0.2637, 0.4596, 0.7511], ["O", 0.1536, 0.9332, 0.7931], ["O", 0.173, 0.8468, 0.5769], ["O", 0.4982, 0.4862, 0.5767], ["Ba", 0.7665, 0.9077, 0.8622], ["O", 0.1037, 0.4074, 0.7238], ["Ba", 0.4662, 0.6638, 0.8084], ["O", 0.0133, 0.9603, 0.8489], ["In", 0.085, 0.5554, 0.7921], ["O", 0.4768, 0.008, 0.9668], ["In", 0.4852, 0.969, 0.8709], ["In", 0.4059, 0.8205, 0.7463], ["Ba", 0.5351, 0.344, 0.9356], ["O", 0.9261, 0.0645, 0.7045], ["O", 0.1802, 0.3734, 0.9673], ["O", 0.358, 0.1641, 0.5759], ["In", 0.296, 0.9787, 0.9414], ["O", 0.8407, 0.6411, 0.9688], ["O", 0.4712, 0.8944, 0.7889], ["Ba", 0.9969, 0.5234, 0.9507], ["O", 0.3102, 0.2712, 0.8505], ["O", 0.659, 0.3091, 0.8911], ["Ba", 0.1411, 0.3372, 0.6726], ["O", 0.8296, 0.6625, 0.5772], ["O", 0.8693, 0.4811, 0.7858], ["O", 0.6687, 0.5113, 0.7336], ["O", 0.0068, 0.4786, 0.5785], ["O", 0.9145, 0.465, 0.8588], ["Ba", 0.4267, 0.2432, 0.7328], ["Ba", 0.6405, 0.5689, 0.6745], ["O", 0.692, 0.6008, 0.8565], ["In", 0.9954, 0.2798, 0.6007], ["O", 0.3419, 0.0047, 0.8478], ["O", 0.9192, 0.8015, 0.668], ["O", 0.3242, 0.1592, 0.9652], ["In", 0.6819, 0.4948, 0.774], ["O", 0.0138, 0.0177, 0.5776], ["Ba", 0.7358, 0.8096, 0.745], ["O", 0.851, 0.1168, 0.8953], ["Ba", 0.6555, 0.0139, 0.9368], ["O", 0.6677, 0.3251, 0.5769], ["Ba", 0.9278, 0.5167, 0.726], ["O", 0.1754, 0.6919, 0.758], ["O", 0.3181, 0.6757, 0.9676], ["Ba", 0.5193, 0.0777, 0.6035], ["O", 0.6669, 0.1073, 0.8478], ["In", 0.3105, 0.9, 0.8109], ["O", 0.9938, 0.9921, 0.9662], ["O", 0.9825, 0.8299, 0.7309], ["Ba", 0.1292, 0.1643, 0.8025], ["Ba", 0.1685, 0.6631, 0.8813], ["O", 0.1757, 0.3306, 0.5768], ["O", 0.6559, 0.829, 0.5788], ["Ba", 0.3833, 0.5585, 0.6134], ["In", 0.3785, 0.5626, 0.9435], ["O", 0.7881, 0.2254, 0.7345], ["O", 0.5513, 0.5963, 0.9165], ["O", 0.6036, 0.3193, 0.6323], ["O", 0.2223, 0.5039, 0.9122], ["In", 0.8162, 0.3921, 0.6397], ["O", 0.2037, 0.2414, 0.7511], ["O", 0.2179, 0.0676, 0.91], ["O", 0.6599, 0.8291, 0.9665], ["O", 0.8859, 0.0673, 0.7733], ["In", 0.9726, 0.1916, 0.7391], ["In", 0.0368, 0.9548, 0.696], ["In", 0.0361, 0.691, 0.6592], ["O", 0.8807, 0.4872, 0.6771], ["O", 0.4486, 0.6507, 0.7564], ["O", 0.2491, 0.1266, 0.6891], ["In", 0.1997, 0.1345, 0.6014], ["Ba", 0.9224, 0.7196, 0.823], ["O", 0.8167, 0.1565, 0.5777], ["In", 0.3175, 0.0193, 0.6636], ["O", 0.4715, 0.7773, 0.858]]}, "definitions": "The barrier for holes is the channel's valence edge less the insulator's, and that for electrons is the insulator's conduction edge less the channel's. By our own rule, the glass's valence edge passes over one filled level for every 20 anions, which in oxides usually puts it 0.2 to 0.7 eV under the highest, and with nitrogen can put it further. Its conduction edge passes over up to as many empty levels that are spread over fewer than ten atoms.", "notes_on_the_results": {"known_limit": "Against 12 measured cases on GaN and SiC, ten of this method's conduction edges were within about 0.8 eV, as often high as low. MgO's was about 3 eV too low, and that of an oxide of Al and Ti 1.5 eV too high. So a change in the barrier for electrons between insulators was no better than predicting none. "}, "run_times": ["r²SCAN and HSE06 on the channel's crystal (8 atoms): 8 s on 16 vCPUs (Intel Xeon).", "melt, quench and vibrations of the glass with PET-MAD, 6 runs (99 atoms): 1,519 to 2,910 s each on 4 vCPUs (AMD EPYC).", "r²SCAN relaxation of the glass in the DFT code, 6 runs (99 atoms): 321 to 1,071 s each on 16 vCPUs (AMD EPYC, Intel Xeon).", "levels of the glass in the DFT code, once with HSE06 and twice with dielectric-dependent PBE0, 6 runs (99 atoms): 305 to 490 s each on 16 vCPUs (AMD EPYC).", "melt and quench of the insulator on the channel with PET-MAD, 10 runs (279 atoms): 739 to 1,458 s each on 16 vCPUs (AMD EPYC, Intel Xeon).", "r²SCAN relaxation of the stack in the DFT code, 10 runs (375 atoms): 306 to 617 s each on 16 vCPUs (AMD EPYC, Intel Xeon)."]}